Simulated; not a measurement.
{"formula": "BaSrCu2Se2F2", "space_group": "P4mm", "property": "infrared spectrum", "method": {"name": "r²SCAN, from the harmonic vibrations at Γ and the Born charges", "program": "dft", "known_error": "In our tests of r²SCAN on 200 measured infrared and Raman lines of 41 crystals, half of the frequencies were within 1.6% and nine in ten within 7%, soft ones worst, but no intensity was compared with a measurement."}, "notes": ["By symmetry, the optical modes are 2B1, seen in Raman spectra alone; and 5A1 + 7E, seen in both Raman and infrared spectra.", "Only a few kinds of bond are examined in naming a mode's motion, so it may also stretch others.", "The lines are at their harmonic, transverse frequencies. Stability away from Γ wasn't calculated. Intensities are areas, averaged over directions and for a mole of the formula as it's written. A relative one has the largest as 100, and is null where symmetry forbids the line. Brackets give the direction of the field that is absorbed. Only the main shares of the kinetic energy are given.", "The remaining notes are on the crystal's structure and ground state.", "r²SCAN puts Cu's and Ag's filled d levels too high, so such a compound's gap is typically 0.6 to 1.1 eV too narrow, and can close."], "caution": "Some of these results are doubtful; see the notes after them.", "values": {"infrared_active_lines": 12, "strongest_line_cm-1": 284, "its_intensity_km_per_mol": 610, "total_intensity_km_per_mol": 1827, "highest_polar_longitudinal_frequency_cm-1": 368, "lines": [{"frequency_cm-1": 28, "symmetry": "E (⊥ c)", "relative_intensity": 0, "raman_active": true, "kinetic_energy": "Cu 70%, Se 27%"}, {"frequency_cm-1": 70, "symmetry": "E (⊥ c)", "relative_intensity": 0, "raman_active": true, "kinetic_energy": "Cu 56%, Ba 21%"}, {"frequency_cm-1": 92, "symmetry": "A1 (∥ c)", "relative_intensity": 12, "raman_active": true, "kinetic_energy": "Ba 33%, Cu 24%, Se 23%"}, {"frequency_cm-1": 97, "symmetry": "B1", "relative_intensity": null, "raman_active": true, "kinetic_energy": "Cu 100%", "motion": "stretches Cu–Se"}, {"frequency_cm-1": 98, "symmetry": "E (⊥ c)", "relative_intensity": 1, "raman_active": true, "kinetic_energy": "Sr 53%, Ba 35%"}, {"frequency_cm-1": 119, "symmetry": "E (⊥ c)", "relative_intensity": 70, "raman_active": true, "kinetic_energy": "Se 68%, Cu 21%", "motion": "stretches Cu–Se"}, {"frequency_cm-1": 133, "symmetry": "A1 (∥ c)", "relative_intensity": 21, "raman_active": true, "kinetic_energy": "Cu 52%, Se 44%", "motion": "stretches Cu–Se"}, {"frequency_cm-1": 147, "symmetry": "A1 (∥ c)", "relative_intensity": 0, "raman_active": true, "kinetic_energy": "Sr 38%, Se 37%, Ba 24%"}, {"frequency_cm-1": 159, "symmetry": "E (⊥ c)", "relative_intensity": 0, "raman_active": true, "kinetic_energy": "Se 71%, Cu 23%", "motion": "stretches Cu–Se"}, {"frequency_cm-1": 181, "symmetry": "A1 (∥ c)", "relative_intensity": 0, "raman_active": true, "kinetic_energy": "Se 63%, Sr 22%, Ba 16%"}, {"frequency_cm-1": 218, "symmetry": "E (⊥ c)", "relative_intensity": 95, "raman_active": true, "kinetic_energy": "F 85%", "motion": "stretches Sr–F"}, {"frequency_cm-1": 220, "symmetry": "B1", "relative_intensity": null, "raman_active": true, "kinetic_energy": "F 100%", "motion": "stretches Sr–F"}, {"frequency_cm-1": 283, "symmetry": "E (⊥ c)", "relative_intensity": 0, "raman_active": true, "kinetic_energy": "F 98%", "motion": "stretches Sr–F"}, {"frequency_cm-1": 284, "symmetry": "A1 (∥ c)", "relative_intensity": 100, "raman_active": true, "kinetic_energy": "F 87%", "motion": "stretches Sr–F"}]}, "structure": {"cell": {"a": 4.134, "c": 9.022}, "sites": [["Ba", "1a", 0, 0, 0], ["Sr", "1b", 0.5, 0.5, 0.3323], ["Cu", "2c", 0.5, 0, 0.659], ["Se", "1a", 0, 0, 0.501], ["Se", "1b", 0.5, 0.5, 0.8199], ["F", "2c", 0.5, 0, 0.1803]], "relaxed_in": "r²SCAN", "starting_structure": "a calculated one from the Open Quantum Materials Database"}, "ground_state": {"method": "r²SCAN", "program": "dft", "energy_above_hull_meV_per_atom": 6, "magnetic_order": "none"}, "notes_on_the_results": {"notes": ["The second strongest line, at 218 cm⁻¹, is 95% as strong as the strongest, so a small error could make them change places.", "The Born charges, as means over directions and each element's atoms, are 2.92 for Ba, 2.88 for Sr, 0.85 for Cu, −2.05 for Se and −1.70 for F. A line's dipole needn't follow from the mean Born charges, since their principal values run from 0.32 to 1.15 for Cu, from −2.43 to −1.28 for Se and from −2.35 to −1.29 for F."]}, "run_times": {"this_property": ["r²SCAN DFPT Γ-point phonons, permittivity and Born charges with their ground state (8 atoms, 100 k-points, further k-points of its own for the field's response): 36 s on 16 vCPUs (AMD EPYC)."]}}